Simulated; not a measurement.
{"formula": "Sr2AlRhO6", "space_group": "Fm-3m", "property": "relaxed structure and formation energy", "method": {"name": "r²SCAN", "program": "dft", "known_error": "On oxides and halides in our tests, it missed measured formation enthalpies by 0.07 eV per atom and volumes by 1% on average. Its competing phases and elements may have used any of our builds. Put on one zero, their energies agreed within 0.13 meV per atom in nine of ten, but about one magnetic run in fifty ended in another state."}, "notes": ["A learned potential took the relaxation's first steps, and DFT finished it. No distortion of lower symmetry was looked for, except any that an order of spins or orbitals brings, so the crystal may be unstable against one.", "The hull is built from a list of measured and predicted phases of these elements, in the same method. Most of those were relaxed by a learned potential and then loosely by DFT, which in a few left the potential's cell as it was.", "In our tests the cohesive energies of 22 transition metals missed by 0.4 eV per atom on average, and a compound carries its elements' errors in proportion.", "The states at the Fermi level are averaged over about 0.1 eV.", "The formation energy is relative to fcc Sr (ferromagnetic in r²SCAN, unlike the real metal; the moments lower that metal by about 8 meV per Sr atom), fcc Al, fcc Rh and O₂ molecules.", "Without a U, r²SCAN can turn an insulating oxide or halide with moments into a metal.", "The calculation leaves out spin–orbit coupling, which is strong on Rh, and can change or remove the moments, and with them the order and any gap.", "r²SCAN can give a metal moments that are too large, or that the real one lacks, and can choose the wrong order."], "values": {"formation_energy_eV_per_atom": -2.425, "energy_above_hull_meV_per_atom": 0, "cohesive_energy_eV_per_atom": 5.39, "band_gap_eV": 0.0, "states_at_fermi_level_per_eV_per_atom": 0.29, "unenhanced_sommerfeld_coefficient_mJ_per_K2_per_mol_of_atoms": 0.67, "density_g_per_cm3": 5.87, "volume_Å3_per_atom": 11.36, "magnetic_order": "antiferromagnetic", "kind_of_order_is_decided_in_this_method": true, "net_moment_μB_per_formula_unit": 0.0, "dimensions_of_bonding": 3, "is_polar": false, "nearest_neighbours_Å": {"Al–O": 1.89, "Rh–O": 1.95, "Sr–O": 2.72}, "neighbours": {"Sr": "12 O at 2.72 Å [SrO₁₂ cuboctahedron]", "Al": "6 O at 1.89 Å [AlO₆ octahedron]", "Rh": "6 O at 1.95 Å [RhO₆ octahedron]", "O": "1 Al at 1.89 Å, 1 Rh at 1.95 Å (Al–O–Rh 180°) and 4 Sr at 2.72 Å"}, "shortest_distances_of_other_pairs_Å": {"Sr–Al": 3.33, "Sr–Rh": 3.33, "Sr–Sr": 3.84, "Al–Rh": 3.84}, "lowest_mixture_of_other_formulas": [{"formula": "Sr8AlRh3O16", "space_group": "I-42m", "share_of_atoms": 0.424, "formation_energy_eV_per_atom": -2.421, "structure_is_by_analogy": true}, {"formula": "SrAl2O4", "space_group": "P2_1", "share_of_atoms": 0.297, "formation_energy_eV_per_atom": -3.323, "structure_is_from": "the Materials Project"}, {"formula": "Sr2Rh3O8", "space_group": "C2/m", "share_of_atoms": 0.236, "formation_energy_eV_per_atom": -1.652, "structure_is_from": "Alexandria"}, {"formula": "O2", "space_group": "C2/m", "share_of_atoms": 0.042, "formation_energy_eV_per_atom": -0.028, "structure_is_from": "the Materials Project"}], "energy_above_that_mixture_meV_per_atom": -19}, "structure": {"cell": {"a": 7.687}, "sites": [["Sr", "8c", 0.25, 0.25, 0.25], ["Al", "4a", 0, 0, 0], ["Rh", "4b", 0.5, 0.5, 0.5], ["O", "24e", 0.2461, 0, 0]], "relaxed_in": "r²SCAN", "before_relaxation": {"source": "a calculated one from the Alexandria database", "space_group": "I4/m", "cell": {"a": 5.495, "c": 7.798}, "sites": [["Sr", "4d", 0, 0.5, 0.25], ["Al", "2a", 0, 0, 0], ["Rh", "2b", 0, 0, 0.5], ["O", "4e", 0, 0, 0.2448], ["O", "8h", 0.2336, 0.2557, 0]]}}, "notes_on_the_results": {"notes": ["The crystal's relaxation began in space group I4/m with 10 atoms in the primitive cell, and ended within 0.03 Å of the higher symmetry of space group Fm-3m.", "Through its 12 O, Sr shares faces with 6 Sr, 4 Al and 4 Rh, and corners with 12 Sr. Through its 6 O, Al shares faces with 8 Sr, and corners with 6 Rh. Through its 6 O, Rh shares faces with 8 Sr, and corners with 6 Al.", "Another structure of this formula, one from Alexandria in space group I4/m, lies 1 meV per atom above the crystal, which counts as a tie, and has nearly the same volume.", "Against the structure on which the magnetic orders were first compared, the lowest one's relaxation shifts atoms by up to 0.04 Å.", "It has no gap, as the valence and conduction bands overlap, by at least 0.43 eV."]}, "run_times": {"relaxation_and_ground_state": ["The learned potential PET-MAD, first guess at the structure, which DFT may not use (10 atoms): 15 s on 4 vCPUs (AMD EPYC).", "r²SCAN single point, 5 runs (10 atoms): from 7 s (6×6×6 k-mesh, light settings) to 15 s (6×6×6 k-mesh, spin-polarised, light settings) on 4 vCPUs (AMD EPYC), summing to 56 s.", "r²SCAN single point, 6 runs (spin-polarised, light settings): from 6 s (20 atoms, 108 k-points) to 27 s (40 atoms, 128 k-points) on 16 vCPUs (AMD EPYC), summing to 75 s.", "r²SCAN relaxation, 8 runs: from 8 s (10 atoms, 7×7×7 k-mesh, 6 steps) to 1.9 min (40 atoms, 256 k-points, spin-polarised, 4 steps) on 16 vCPUs (AMD EPYC), summing to 6.0 min.", "r²SCAN single point with band energies, 3 runs (20 atoms, 512 k-points, spin-polarised): from 47 s (bands at 52 k-points) to 97 s (bands at 436 k-points) on 16 vCPUs (AMD EPYC), summing to 3.3 min.", "Together these used 2.9 vCPU-hours."]}}